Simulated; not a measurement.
{"film": "amorphous In–Sn–Zn oxide (In:Sn:Zn = 4:1:1)", "defect": "one added H", "series": "Added H atoms in amorphous In–Sn–Zn oxide (In:Sn:Zn = 4:1:1), from site to site", "method": "Plane-wave PAW DFT in our DFT code, at the one k-point (¼, ¼, ¼) and at the film's own fixed lattice. r²SCAN found the structures, with the middle of a smooth cutoff at 330 eV in the searches and then at 540 eV. HSE06, DD-PBE0 and HISS are single points at those structures, at 510 eV. DD-PBE0 has 1/ε∞ = 0.248 of exact exchange, by the film's calculated ε∞, and HISS is a double range-separated hybrid. An even number of electrons was relaxed without spin, and then tested for a lower magnetic state in r²SCAN, but in the hybrids only at saddles with a narrow gap. \"HSE06, relaxed\" is no single point, but has each structure converged again in HSE06. At each charge DFT relaxed starting structures about the site, and for a full shell that stayed there a learned potential proposed more. The lowest form at the site was taken, which needn't be the lowest in the cell. Where hops were searched, it then settled, step by step, into any lower minimum that it reaches with its electrons kept, either over less than 0.2 eV or, if that minimum is no hop away, by a way no higher than its lowest hop. Values are for the settled form unless they say otherwise. H was searched throughout one sphere, of radius 3.5 Å about an O, so its forms lie at different places. At +1 it's a hydroxyl. At −1 it was searched as H⁻ on metal, and separately as a hydroxyl beside two electrons that metals trap within 4.2 Å of the H, and a level takes the lower of those in each method unless it says otherwise. That second search mostly began by drawing two metals together as the O between them made way, or by making room for a lone pair on any Sn, Sb or Ge. It had no learned potential, hops or settling, so how fast its form arises is unknown, and charge 0 wasn't started from it. A formation energy has the Fermi level at the conduction edge, counts O from ½O₂ and H from ½H₂ at rest, and has Kumagai and Oba's correction for a charge's images. A level (q/q′) is the Fermi level at which those charges tie. Levels are counted from the same method's conduction edge in the perfect cell, with its atoms at rest, so a negative one is in the gap and a positive one in the band. That edge is at Γ, from a 2×2×2 mesh. Electrons that spread over more than a quarter of the atoms are the band's, and give no value. Atoms' shares and charges, lengths and harmonic wavenumbers are r²SCAN's. A free energy adds the ideal gas and three modes for each atom that comes or goes, and no other change in the film's vibrations or edges. To see whether the glass itself had relaxed, each full shell's form was undone, with any missing O put back in the best of up to 25 holes. A form one hop away wasn't, and may include such a gain. It's the end of one of the lowest few hops, and others may end lower. A metal counts as bonded to O and to H within 2.65 and 2.45 Å for In, 2.6 and 2.35 Å for Sn and 2.5 and 2.25 Å for Zn. A bond to O is broken or made if it passes that by 0.15 Å on both sides. Coordinates are in Å from the O, the vacant site, the H or the middle of two H.", "film's_making": "The film is modelled by 6 cubic and periodic cells of 150 atoms, with no surface and no hydrogen of their own. They're fully oxidised (In at +3, Sn at +4, Zn at +2), so no cation dopes them, and they have no carriers. A learned potential cooled each from a melt, at 30 K/ps from 1,900 to 700 K, at no pressure. Its cations began mixed at random, and cells so small can't show whether they would separate. r²SCAN relaxed the cells to zero pressure, though a cube keeps a shear stress, mostly of 1 to 2 GPa, and aged them: it put a vacancy (neutral, and +2) or a proton at each O, or a hydride beside each metal atom, relaxed, undid that and relaxed again, and kept forms that were over 0.04 eV lower with no O–O or metal–metal bond. A wider search can still find lower ones. A sputtered or ALD film isn't made so, and its structure may differ.", "known_errors": "A random sample of defects was repeated, across some tens of amorphous oxides of In or Sn with various other cations. At the same structures, 34 r²SCAN levels differed in VASP by 0.03 eV, and 70 formation energies by 0.05 (root mean squares; 2 and 4% of the gap). From each method's conduction edge, 136 levels lay on average 0.53 eV higher in r²SCAN than in the RPA with G₀W₀'s edge, and 0.38 higher in HSE06 (20 and 14% of G₀W₀'s gap). DD-PBE0's and HISS's differed from the RPA's by 2 and 4% of it (root mean squares), though their gaps are 19 and 23% wider. None of those was a one-electron level, or that of a hydroxyl's own search. At 16 sites in ten oxides with other cations than In, Ga and Zn, about 50% more starts were added to r²SCAN's search for a hydroxyl at −1. Fourteen kept their energy within 0.05 eV. One came out 0.09 eV higher, and one 0.74 lower, which lowers its level by about a third of r²SCAN's gap. The following tests are of the same methods in amorphous In–Ga–Zn oxides. At 34 sites r²SCAN's search was repeated with twice the effort and another seed. Of their 60 forms, 49 kept their energy within 0.05 eV. Seven came out lower, by up to 0.4 eV (about 30% of r²SCAN's gap), and four higher, by up to 0.75. Forms in five compositions were relaxed again in cells eight times as large, in r²SCAN at the lower cutoff and with no new search. Some bare vacancies then gave their electrons to the band, and fell by 0.4 to 1.5 eV (30% of r²SCAN's gap or more), so the small cell can hold forms that a film wouldn't. They were all three neutral ones whose filled level lay within 0.3 eV of the conduction edge, three of 13 from there to 0.7, and seven of nine at +1 within 0.6, but none of 13 deeper forms. With electrons kept at the defect, 39 levels moved by 0.05 eV (root mean square; 4% of that gap), and 81 formation energies by 0.06, but 20 others, in which more than five atoms move over 0.5 Å, by 0.18 (15%). Those tests were made before the hydroxyl was searched at −1. With about twice the starts its energy stayed within 0.05 eV at 17 of 24 sites, fell at six, by up to 0.3 eV (about 25% of r²SCAN's gap), and rose at one, by 0.4. A site then also starts from the whole cell's other minima, which lowered about one in eight, by a median of 0.3 eV and up to 1.2. Others may be missed by as much. In cells eight times as large, 20 forms with two electrons trapped beside one H were relaxed again too. Five of the nine whose filled level lay over r²SCAN's conduction edge or within 0.3 eV of it gave them to the band, but none of 11 deeper ones. With their electrons kept, their levels moved by 0.05 eV (root mean square; 3% of r²SCAN's gap). With the hydroxyl, 13 r²SCAN levels differed in VASP by 0.02 eV (2% of the gap), and 11 lay on average 0.57 eV over the RPA's, HSE06's 0.36 over, DD-PBE0's 0.04 under and HISS's 0.06 over (19, 12, 1 and 2% of G₀W₀'s gap). The correction for images puts its whole charge at the H, which by a model of two point charges lowers its level by about 0.02 eV.", "lab_check": "Nothing that this method gives for defects in this film has been checked against measurements. Against six measured amorphous oxides with Sn or Mg, HSE06's gaps were on average 31% too narrow, and HISS's and DD-PBE0's 12 and 15% off (root mean squares). What follows is of the same method in oxides of In, Ga and Zn alone. We found no measured thermodynamic level or formation energy of this defect in an amorphous film, so those and their trends with composition are unchecked. r²SCAN and HSE06 make H a shallow donor in crystalline ZnO, In₂O₃ and β-Ga₂O₃, as H or muonium is observed to be, while DD-PBE0 and HISS put its (+1/−1) level 0.3 eV under β-Ga₂O₃'s conduction edge. In dense amorphous InGaZnO₄ each method makes the lowest H⁺ stabler than the lowest H⁻ up to the conduction edge, in all eight cells, and in HSE06 no neutral atom was stable at any of 58 sites, as measured carriers and muons imply. A hydroxyl beside two trapped electrons, which was searched after that check, is stabler than the cell's lowest H⁺ at the edge in one of them in DD-PBE0 and HISS, and in none in r²SCAN or HSE06. With no bar set, H⁻'s filled level there (at the 50 or so sites where it stood out from the valence band) was on average 27% shallower in HSE06 than a measured state that grows with H but may be OH's, and 3 to 6% deeper in HISS and DD-PBE0. Five of hydrogen's harmonic wavenumbers in crystalline ZnO and In₂O₃ were 5.3% from measured ones in r²SCAN (root mean square, with the stretches' anharmonicity taken out), which just misses our bar of 5%. HSE06's gap of amorphous InGaZnO₄ is 21% under measured ones, and DD-PBE0's and HISS's are 8 to 9% over.", "cell": {"atoms": "In40 Sn10 Zn10 O90", "side_Å": 12.47, "film's_density_g/cm³": 6.72}, "site": "cell 2, site 126, an O that was chosen at random, apart from its cell's others", "cell's_gap_eV": {"r²SCAN": 0.93, "HSE06": 1.94, "DD-PBE0": 2.61, "HISS": 2.82, "HSE06, relaxed": 2.02}, "calculated_static_permittivity_in_the_correction": 15.4, "charges": [{"charge": "+1", "starting_structures": "52, of which 14 went to another place or bonding", "hydrogen_is": "a hydroxyl", "hydrogen": [{"nearest_O_Å": 1.012, "next_O_Å": 1.57, "between_those_O_Å": 2.57, "nearest_O's_metals": "In at 2.10 Å (5 O), In at 2.19 Å (6 O), In at 2.29 Å (6 O)", "Bader_charge_e": 0.63}], "from_the_chosen_site_Å": 3.27, "film's_change": {"furthest_move": "O by 0.67 Å", "move_over_0.5_Å": "1 O and 1 Zn", "bonds_broken": "1 In–O and 1 Zn–O", "bonds_made": "1 Zn–O"}, "atoms_within_3.5_Å_xyz": "H 0.00 0.00 0.00; O 0.43 0.23 -0.89; O -0.67 -0.72 1.23; Zn 1.15 -1.01 1.65; Zn -1.82 -1.57 -0.06; In -0.54 1.96 -1.60; O 2.19 0.84 1.24; O -1.07 2.44 0.35; In 2.61 0.42 -0.83; O 1.99 -1.96 0.04; In 0.31 -1.07 -2.76; O -1.42 -1.93 -1.90; O -2.57 1.32 -1.65; In -2.21 -0.12 2.55; O -3.30 -0.51 0.77", "H's_wavenumbers_cm⁻¹": [2756, 1217, 1042], "formation_energy_eV": {"r²SCAN": -1.09, "HSE06": -0.99, "DD-PBE0": -0.7, "HISS": -0.66, "HSE06, relaxed": -0.95}, "of_which_the_images'_correction_in_r²SCAN_eV": 0.08, "a_lower_form_one_hop_away": {"hop": "the proton moves to another O", "barrier_in_r²SCAN_eV": 0.46, "formation_energy_eV": {"r²SCAN": -1.16, "HSE06": -1.07, "DD-PBE0": -0.78, "HISS": -0.79, "HSE06, relaxed": -1.04}}, "to_add_for_a_free_energy_eV": {"for its H, against 0.05 bar of H₂": {"100 °C": 0.43}}}, {"charge": "0", "searched_without": "any start from the hydroxyl beside trapped electrons, which with one electron may be a form too, and the lowest", "starting_structures": "2, of which 1 trapped their charge elsewhere in the film and 1 gave electrons to the conduction band", "no_form": "r²SCAN found none here, and the hybrids weren't tried."}, {"charge": "−1", "searched_as": "H⁻ on metal", "starting_structures": "45, of which 5 gave electrons to the conduction band and 3 went to another place or bonding", "hydrogen_is": "H on metal", "hydrogen": [{"nearest_O_Å": 2.751, "its_metals": "In at 1.90 Å (5 O), In at 1.92 Å (4 O)", "Bader_charge_e": -0.45}], "from_the_chosen_site_Å": 2.91, "film's_change": {"furthest_move": "O by 2.04 Å", "move_over_0.5_Å": "6 O, 3 Zn and 3 In", "bonds_broken": "6 In–O and 2 Zn–O", "bonds_made": "5 In–O and 2 Zn–O"}, "atoms_within_3.5_Å_xyz": "H 0.00 0.00 0.00; In 0.73 -1.75 0.04; In -0.07 1.90 0.25; O -1.40 -2.36 0.13; O 1.04 2.20 -1.46; O 0.91 1.77 2.05; O 2.57 -1.11 -1.01; O 1.98 -1.58 1.82; O 0.28 -2.32 -2.07; O -2.05 2.41 0.16; O -3.22 0.18 1.15; O -2.71 -0.43 -2.09", "H's_wavenumbers_cm⁻¹": [1526, 659, 561], "formation_energy_eV": {"r²SCAN": 1.14, "HSE06": 1.02, "DD-PBE0": 0.72, "HISS": 0.5, "HSE06, relaxed": 0.99}, "of_which_the_images'_correction_in_r²SCAN_eV": 0.06, "a_lower_form_one_hop_away": {"hop": "from H on metal to a hydroxyl", "barrier_in_r²SCAN_eV": 1.08, "formation_energy_eV": {"r²SCAN": 0.94, "HSE06": 0.8, "DD-PBE0": 0.51, "HISS": 0.56, "HSE06, relaxed": 0.74}}}, {"charge": "−1", "searched_as": "a hydroxyl beside two trapped electrons", "starting_structures": "102, of which 71 gave electrons to the conduction band, 6 went to another place or bonding and 6 trapped their charge elsewhere in the film", "hydrogen_is": "a hydroxyl", "hydrogen": [{"nearest_O_Å": 0.97, "next_O_Å": 2.19, "between_those_O_Å": 3.11, "nearest_O's_metals": "In at 2.23 Å (5 O), In at 2.34 Å (7 O), In at 2.40 Å (4 O)", "Bader_charge_e": 0.57}], "trapped_electrons": {"of_the_highest_filled_level": "In with 4 O has 24% (and gains 0.72 e), In with 4 O has 10% (and gains 0.33 e)", "closest_of_those_metals": "In–In at 2.95 Å, against 3.61 in the perfect film"}, "from_the_chosen_site_Å": 2.22, "film's_change": {"furthest_move": "O by 2.74 Å", "move_over_0.5_Å": "3 O and 1 In", "bonds_broken": "4 In–O", "bonds_made": "3 In–O"}, "atoms_within_3.5_Å_xyz": "H 0.00 0.00 0.00; O -0.51 -0.08 -0.82; O 0.45 0.35 2.11; O 1.15 2.10 -0.27; In -0.18 1.88 -1.81; O 2.23 -1.28 -0.53; Zn 2.30 -0.48 1.21; In 0.81 -1.34 -2.28; In -1.62 -0.08 2.27; O -1.74 2.04 1.54; O -2.54 -1.48 0.97; In -2.73 -0.94 -1.18; In 0.37 2.68 1.58; O 0.76 0.69 -3.21; O 0.11 -3.37 0.31; O -1.39 -2.17 -2.25", "H's_wavenumbers_cm⁻¹": [3650, 777, 711], "trapped_electrons'_Kohn–Sham_level_eV": {"r²SCAN": 0.02, "HSE06": -0.45, "DD-PBE0": -1.08, "HISS": -0.9, "HSE06, relaxed": -0.56}, "formation_energy_eV": {"r²SCAN": 0.75, "HSE06": 0.67, "DD-PBE0": 0.37, "HISS": 0.51, "HSE06, relaxed": 0.62}, "of_which_the_images'_correction_in_r²SCAN_eV": 0.1, "to_add_for_a_free_energy_eV": {"for its H, against 0.05 bar of H₂": {"100 °C": 0.43}}, "relaxed_at_+1,_in_r²SCAN_at_the_lower_cutoff": {"over_the_form_given_at_+1_eV": 0.31, "film's_furthest_atom_from_its_first_place_Å": 2.94}}], "level_(+1/−1)_from_the_conduction_edge_eV": {"r²SCAN": 0.92, "HSE06": 0.83, "DD-PBE0": 0.53, "HISS": 0.58, "HSE06, relaxed": 0.78}, "that_level_with_each_form_at_−1_eV": {"searched as H⁻ on metal": {"r²SCAN": 1.11, "HSE06": 1.01, "DD-PBE0": 0.71, "HISS": 0.58, "HSE06, relaxed": 0.97}, "searched as a hydroxyl beside two trapped electrons": {"r²SCAN": 0.92, "HSE06": 0.83, "DD-PBE0": 0.53, "HISS": 0.59, "HSE06, relaxed": 0.78}}, "that_level_with_the_lower_forms_one_hop_away_eV": {"r²SCAN": 0.95, "HSE06": 0.87, "DD-PBE0": 0.58, "HISS": 0.65, "HSE06, relaxed": 0.83}, "stable_charge_at_the_conduction_edge,_before_any_hop": {"r²SCAN": "+1", "HSE06": "+1", "DD-PBE0": "+1", "HISS": "+1", "HSE06, relaxed": "+1"}, "those_methods_agree_on_it": true, "repeats": [{"method": "Exact exchange with RPA correlation in our DFT code, on r²SCAN's orbitals, with a screening cutoff of 200 eV and at the same k-point and structures. The program warns of so coarse a mesh, but in one InGaZnO₄ cell a 2×2×2 one moved a level and two barriers by under 0.01 eV (about 1% of a barrier). The gap and the edge are G₀W₀'s, on r²SCAN, with a 2×2×2 mesh and a screening cutoff of 100 eV, and the images' correction is r²SCAN's.", "cell's_gap_eV": 2.24, "level_(+1/−1)_with_the_first_form_at_−1,_from_the_conduction_edge_eV": 0.62}], "notes": ["In the first form at −1, the film doesn't go back once the defect is undone, but in r²SCAN stays 0.96 eV over where it began.", "In the second form at −1, in r²SCAN, the highest filled level lies over the conduction edge or within 0.3 eV of it, so in a larger cell the band may take its electrons.", "In the second form at −1, the film doesn't go back once the defect is undone, but in r²SCAN stays 0.76 eV over where it began."], "note_on_the_runs": "A run of rough relaxations has up to four, with the time of all and the steps of the longest.", "run_times": ["rough r²SCAN relaxations of a search, in our DFT code, 60 runs (150 to 151 atoms): 57 to 2,182 s each on 4 vCPUs (AMD EPYC, AMD EPYC 9755, Intel Xeon).", "relaxations with a learned potential, and not DFT, 2 runs (151 atoms): 5 to 8 s each on one shared H100.", "r²SCAN relaxation and single point, in our DFT code, 6 runs (150 to 151 atoms): 150 to 397 s each on 8 vCPUs (AMD EPYC, Intel Xeon).", "single points in HSE06, DD-PBE0, HISS, with the search for lower states, in our DFT code, 3 runs (150 to 151 atoms): 38 to 42 s each on one H100.", "HSE06 relaxation and single point, in our DFT code, 3 runs (150 to 151 atoms): 21 to 31 s each on one H100.", "r²SCAN force constants by finite differences, in our DFT code, 3 runs (151 atoms): 272 to 722 s each on 8 vCPUs (AMD EPYC, Intel Xeon).", "the molecule H₂ in each method, in our DFT code (2 atoms): 56 s on one H200.", "single points in HSE06, DD-PBE0, HISS, with the search for lower states, in our DFT code (151 atoms): 637 s on 16 vCPUs (Intel Xeon).", "HSE06 relaxation and single point, in our DFT code (151 atoms): 525 s on 16 vCPUs (Intel Xeon).", "single point with r²SCAN, then GW, in our DFT code (150 atoms): 45 s on one H100.", "single point with r²SCAN, then the RPA, in our DFT code, 2 runs (151 atoms): 75 to 76 s each on one H100.", "single points in r²SCAN, HSE06, DD-PBE0, HISS, with the search for lower states, in our DFT code (150 atoms): 122 s on one H100.", "single points in HSE06, with the search for lower states, in our DFT code (150 atoms): 40 s on one H100."]}